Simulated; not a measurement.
{"formula": "Li2NpPuN4", "space_group": "I-4m2", "property": "magnetic ground state among collinear orders", "method": {"name": "r²SCAN", "program": "dft", "known_error": "On compounds of Ce, Yb and the actinides in our tests, it told rightly whether a magnet has a net moment or is an antiferromagnet in 29 of 41, and gave moments to 30 of 43 that have no magnetic order."}, "notes": ["The moments are spins alone, and a site's is that within a sphere whose radius is about 0.4 of its atom's shortest bond.", "A label such as N1 counts that element's sites, in the structure's order.", "The values with spin–orbit coupling rest on a further run, with no atom moved and the spins started along c. All the others leave it out. A small change in an actinide's spin doesn't show that the coupling matters little.", "A partly filled 5f shell has several states in r²SCAN, and a calculation can end in one that is up to 0.1 eV per atom above the lowest, with another gap and another ranking of the magnetic orders.", "The moments on neptunium and plutonium are the spins alone, without the orbital moment, which opposes the spin and is usually as large or larger. The real moments on neptunium and plutonium, and their order, may be quite different, or they may vanish.", "r²SCAN puts the filled 5f levels of neptunium and plutonium too high and the empty ones too low, so the real gap may be much wider than r²SCAN's.", "The ground state's two gaps alone don't show whether spin–orbit coupling has inverted the bands.", "With spin–orbit coupling a gap in r²SCAN is usually too narrow, unless the bands are inverted, so it needn't be nearer the real one than the gap without."], "caution": "Some of these results are doubtful; see the notes after them.", "values": {"magnetic_order": "ferromagnetic", "kind_of_order_is_decided_in_this_method": false, "net_moment_μB_per_formula_unit": 5.0, "magnetisation_T": 0.56, "site_moments_μB": {"Np": 1.31, "Pu": 3.42, "N1": -0.15, "N2": -0.14}, "with_spin_orbit": {"sizes_of_spin_moments_μB": {"Np": 1.21, "Pu": 3.23, "N": 0.13}, "net_spin_moment_μB_per_formula_unit": 4.75}, "without_it_on_the_same_k_points": {"sizes_of_spin_moments_μB": {"Np": 1.31, "Pu": 3.42, "N": 0.15}, "net_spin_moment_μB_per_formula_unit": 5.0}, "list_of_orders_from_another_structure_or_filling": [{"order": "spins opposed in 1/4 of the Np–Pu pairs at 3.51 Å, half of the Np–Np pairs at 4.33 Å, half of the Pu–Pu pairs at 4.33 Å and 3/4 of the Np–Pu pairs at 5.58 Å", "energy_meV_per_magnetic_atom": -82}, {"order": "spins opposed in 1/4 of the Np–Pu pairs at 3.51 Å, half of the Np–Np pairs at 4.33 Å, half of the Pu–Pu pairs at 4.33 Å and half of the Np–Pu pairs at 5.58 Å", "energy_meV_per_magnetic_atom": -82}, {"order": "spins opposed in half of the Np–Pu pairs at 3.51 Å, all of the Np–Np pairs at 4.33 Å, half of the Pu–Pu pairs at 4.33 Å and half of the Np–Pu pairs at 5.58 Å", "energy_meV_per_magnetic_atom": -68}, {"order": "spins opposed in half of the Np–Pu pairs at 3.51 Å, all of the Np–Np pairs at 4.33 Å, all of the Pu–Pu pairs at 4.33 Å and half of the Np–Pu pairs at 5.58 Å", "energy_meV_per_magnetic_atom": -66}, {"order": "parallel spins", "energy_meV_per_magnetic_atom": 0}]}, "structure": {"cell": {"a": 4.355, "c": 10.967}, "sites": [["Li", "2a", 0, 0, 0], ["Li", "2c", 0, 0.5, 0.25], ["Np", "2b", 0, 0, 0.5], ["Pu", "2d", 0, 0.5, 0.75], ["N", "4e", 0, 0, 0.3035], ["N", "4f", 0, 0.5, 0.5303]], "relaxed_in": "r²SCAN", "starting_structure": "a calculated one from the Alexandria database"}, "ground_state": {"method": "r²SCAN", "program": "dft", "energy_above_hull_meV_per_atom": 0}, "notes_on_the_results": {"notes": ["By their coarse meshes of k-points, the list's energies can be several meV off.", "The magnetic order is undecided, since an order that lay near or below parallel spins in rougher runs has no final run on this structure. The values are for the lowest that has one. The pairs that N bridges at over 140° are Np–N–Np at 4.36 Å (163°); and Pu–N–Pu at 4.36 Å (150°).", "This is the lowest state found from 11 collinear starts. The list's distances and energies, per Np or Pu atom, are from rougher runs with fewer k-points, on the structure to which parallel spins first relaxed. With the two compared states relaxed and with the full k-points, the best other state lies 12.9 meV per Np or Pu atom higher. The gap depends on the magnetic order: on the k-points of the final runs in r²SCAN, an order with opposed spins at +12.9 meV per Np or Pu atom has a gap about 0.6 eV wider than the given order's. The list leaves out further states, from −64 up.", "Parallel spins gain 110 meV per Np or Pu atom by a distortion that changes the crystal's symmetry, to which an opposed order led. Much of that gain may come from another filling of the f orbitals, and not from the atoms' moves.", "A distortion to a lower symmetry strains the crystal by up to 0.2% and shifts atoms by up to 0.01 Å, which is averaged out in the structure that is given. Before that averaging, Pu has 6 N at 2.23 to 2.41 Å.", "Another order, which lay 53 meV per Np or Pu atom below parallel spins in the rougher runs, has no final run on this state's structure. So their lead may be smaller.", "The list is from before parallel spins gained 110 meV per Np or Pu atom, so its differences hold much of that gain, and aren't couplings of the spins."]}}